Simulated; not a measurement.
{"molecule": "SiFBr3", "what": "The cross section and rate for the ionisation of tribromofluorosilane by electrons, with its polarisability, in the gas", "formula": "Br3FSi", "about": "Each species is calculated as one molecule in vacuum, in its lowest form found. Molecules are chosen to fill series, and some have never been made.", "series": ["The ions of MFBr3, in the gas", "The ions of SiBr3X, in the gas", "The ions of SiFX3, in the gas", "The ions of SiF₄₋ₙBrₙ, in the gas", "The ions of SiFBrₙ, in the gas"], "method": {"structure": "The lowest form found of the neutral, a singlet, from starts that the learned potential OrbMol-v2 proposed. It was relaxed in ωB97X-D3(BJ), in PySCF.", "cross_section": "The binary-encounter-Bethe (BEB) model of Kim and Rudd (Phys. Rev. A 50, 3954), a formula with no fitted constant, on the binding and kinetic energies of Hartree–Fock orbitals from PySCF 2.15.1. Those are in def2-TZVP. The level with the largest share (94%) of the orbital that ωB97X-D3(BJ)'s ion lacks is moved to ωB97M-V's vertical ionisation energy, as is any that lies above that, and the others keep Hartree–Fock's energies, which are often too deep. The rates depend strongly on those levels, so they're rougher than the peak. It's the total over all the ions that a collision gives, but leaves out excitation followed by autoionisation. Orbitals of like energies are listed together. Atoms beyond Ne have that basis uncontracted, and SBKJC core potentials, after Huo and Kim (Chem. Phys. Lett. 319, 576). Ionisation from those cores is left out.", "on_G₀W₀'s_levels": "The same sum, on ωB97X-D3(BJ)'s orbitals in that basis, with their binding energies from PySCF's G₀W₀ (density-fitted, by analytic continuation), and with no level moved. Each estimates a band of the photoelectron spectrum, without spin–orbit coupling, though beyond about 20 eV a real band often breaks up into satellites. Levels that DFT puts deeper than 40 eV only keep DFT's energies, and are marked so. A level's make-up is Löwdin's, in the free atoms' orbitals.", "dipole_and_polarisability": "ωB97M-V without its VV10 term, in PySCF, with all electrons in x2c-TZVPPall and diffuse functions. The polarisability is the electronic part alone, from the dipole in small static fields."}, "checks_against_measurements": ["On 13 measured peak cross sections of main-group molecules (etchants, CO2 and halides of Si, Ga, Ge and Sn), BEB on Hartree–Fock's levels is off by a mean of 1.54 Å² (20.6%), and it misses the limits that were set beforehand (20% in values, 50% in their differences, and 85% of those with the right sign). Its mean signed error is -9.8%, and its largest is 3.71 Å². Its differences between related molecules are 38% off, and 10 of the 11 that are clearly not zero have the right sign. On those 13, BEB on G₀W₀'s levels is off by 22.7%, and misses the limits too. On 7 more (alcohols, oxides of nitrogen and C2H2), which are too few to judge, the two are off by 12.5% and 20.6%, or 16.1% and 19.5% with a rough value for SiMe4.", "The rates, and the cross sections away from the peak, aren't checked.", "On 240 measured photoelectron bands up to 20 eV, of 50 small closed-shell molecules with no metal (matched in order), G₀W₀ is off by a mean of 0.24 eV (1.6%) and at most 1.0 eV, which passes the limit of 3% that was set beforehand. On 58 measured first bands of closed shells, many with heavy atoms, G₀W₀ is off by a mean of 0.15 eV (1.3%) and at most 0.5 eV, which passes the limit of 3% that was set beforehand. Radicals' aren't checked.", "On 16 measured polarisabilities (of hydrides, halides, three metallocenes and OsO4), ωB97M-V is off by a mean of 0.31 Å³ (3.6%), which passes the limit of 6% that was set beforehand, as do its trends. Its mean signed error is -2.2%, and its largest is 0.93 Å³. Its differences between related molecules are 11% off, and 23 of the 23 that are clearly not zero have the right sign."], "vertical_ionisation_energy_eV": {"ωB97M-V": 10.98, "PBE0-D3(BJ)": 10.57, "r²SCAN-D4": 10.36, "B2GP-PLYP-D3(BJ)": 10.82, "CCSD(T)": 11.04}, "Hartree–Fock_orbitals_[binding_eV,kinetic_eV,electrons]": [[11.6, 19.5, 2, "moved to the ionisation energy"], [12.0, 19.4, 4], [12.6, 18.5, 4], [13.0, 18.4, 2], [14.5, 21.6, 4], [17.3, 26.6, 2], [19.2, 77.0, 4], [21.5, 65.7, 2], [28.8, 13.5, 4], [29.9, 12.2, 2], [44.3, 102.2, 2], [716.3, 1013.4, 2]], "BEB_cross_section_Å²": {"12 eV": 0.149, "15 eV": 1.93, "20 eV": 5.38, "30 eV": 9.92, "50 eV": 13.4, "70 eV": 14.0, "100 eV": 13.4, "200 eV": 10.4, "500 eV": 6.0, "1000 eV": 3.61}, "its_peak": {"eV": 69, "Å²": 14.0}, "BEB_rate_coefficient_for_Maxwellian_electrons_m³_per_s": {"kT = 2 eV": {"value": 2.5e-16, "with_the_methods'_highest_and_lowest_ionisation_energies": [2.5e-16, 2.9e-16]}, "kT = 3 eV": {"value": 2.5e-15, "with_the_methods'_highest_and_lowest_ionisation_energies": [2.5e-15, 2.7e-15]}, "kT = 5 eV": {"value": 1.8e-14, "with_the_methods'_highest_and_lowest_ionisation_energies": [1.8e-14, 1.9e-14]}, "kT = 10 eV": {"value": 9.9e-14, "with_the_methods'_highest_and_lowest_ionisation_energies": [9.8e-14, 1e-13]}}, "on_G₀W₀'s_levels": {"G₀W₀_levels_[binding_eV,kinetic_eV,electrons,make-up]": [[11.1, 19.7, 2, "100% Br 4p"], [11.4, 20.3, 4, "98% Br 4p"], [12.0, 19.0, 4, "97% Br 4p"], [12.4, 19.6, 2, "88% Br 4p"], [13.7, 28.2, 4, "70% Br 4p"], [16.2, 39.0, 2, "43% Br 4p, 31% F 2p"], [16.8, 69.6, 4, "80% F 2p"], [19.2, 54.2, 2, "55% F 2p"], [24.7, 13.8, 4, "86% Br 4s"], [25.7, 12.5, 2, "77% Br 4s"], [38.0, 102.2, 2, "85% F 2s"], [674.5, 1012.8, 2, "100% F 1s", "DFT's"]], "BEB_cross_section_Å²": {"12 eV": 0.264, "15 eV": 2.49, "20 eV": 6.24, "30 eV": 11.2, "50 eV": 14.9, "70 eV": 15.4, "100 eV": 14.7, "200 eV": 11.4, "500 eV": 6.53, "1000 eV": 3.92}, "its_peak": {"eV": 68, "Å²": 15.4}, "BEB_rate_coefficient_for_Maxwellian_electrons_m³_per_s": {"kT = 2 eV": 3.2e-16, "kT = 3 eV": 3.1e-15, "kT = 5 eV": 2.1e-14, "kT = 10 eV": 1.1e-13}, "agreement": "Its first level, at 11.08 eV, is within 1% of ωB97M-V's vertical ionisation energy without its spin–orbit shift. Its peak is 10% above that on Hartree–Fock's levels, and its rate at kT = 3 eV is 22% above theirs."}, "in_ωB97M-V": {"dipole_moment_D": 0.69, "mean_polarisability_Å³": 12.8}, "atoms_in_ωB97X-D3(BJ)_Å": "Si 0.000 0.000 0.000; F 1.150 -0.880 -0.638; Br 0.720 2.045 0.173; Br -0.475 -0.813 1.960; Br -1.735 -0.091 -1.308", "run_times": ["ωB97X-D3(BJ) relaxations of a neutral species, with its vibrations, and its single points in four functionals and with spin–orbit coupling, and its ions at that structure, its Hartree–Fock orbitals and its dipole in small fields, in PySCF (5 atoms): 349 s on 8 vCPUs (AMD EPYC).", "ωB97X-D3(BJ) single points of a neutral and its cation, with the neutral's Hartree–Fock orbitals and G0W0 levels, in PySCF (5 atoms): 73 s on 4 vCPUs (AMD EPYC)."]}